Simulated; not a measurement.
{"formula": "CsVMo2O8", "space_group": "P-3m1", "property": "lattice thermal conductivity", "of": {"temperature_K": 300}, "method": {"name": "the phonons' Boltzmann equation by relaxation times, with three-phonon and isotope scattering but none by spins, and wave-like tunnelling between branches, on forces from r²SCAN+U", "program": "The DFT code and phono3py 4.13, with our own scripts for the force constants", "known_error": "In our tests near 300 K, some in PBEsol, crystals that were too anharmonic for this method or had imaginary modes came out at 0.3 to 4 times the measured value."}, "notes": ["An element's sites are numbered in the order in which the structure lists them.", "The remaining notes are on the crystal's structure and ground state.", "In our tests on oxides, the gap in r²SCAN with a U missed measured ones by 0.5 eV on average, and was about as often too wide as too narrow.", "r²SCAN+U can choose the wrong magnetic order, or give one to a crystal that really has none."], "caution": "Some of these results are doubtful; see the notes after them.", "structure": {"cell": {"a": 5.716, "c": 8.041}, "sites": [["Cs", "1a", 0, 0, 0], ["V", "1b", 0, 0, 0.5], ["Mo", "2d", "1/3", "2/3", 0.2863], ["O", "2d", "1/3", "2/3", 0.072], ["O", "6i", 0.1625, 0.8375, 0.3554]], "relaxed_in": "r²SCAN+U (U = 1 eV on V and 2.7 eV on Mo)", "starting_structure": "a measured one from the Crystallography Open Database"}, "values": {"conductivity_W_per_m_K": null}, "ground_state": {"method": "r²SCAN+U", "program": "dft", "energy_above_hull_meV_per_atom": 0, "magnetic_order": "antiferromagnetic"}, "notes_on_the_results": {"notes": ["The conductivity isn't settled, since the fitted force constants give imaginary phonons, among them one of 18i cm⁻¹ at A (in the Brillouin zone of P-3m1), moving the atoms mostly perpendicular to c, with 100% of its kinetic energy on O (100% on O2), so the crystal may be unstable at 0 K in this method, though the error from the fit or the k-points can be as large in a soft mode.", "With the imaginary modes simply left out, phono3py gives 0.87 W/(m K) at 300 K, as a mean over directions, with principal values from 0.50 to 1.1. That is by relaxation times and tunnelling, and without four-phonon scattering. It may be far off, and counts as no value. In our test in DFT, five real crystals with modes of up to 110i cm⁻¹ came out at 0.3 to 1.9 times their measured conductivities.", "The forces are those of the antiferromagnetic state that was calculated, at 0 K. Its spins or orbitals then have less symmetry than the crystal, so the fit averages the force constants over their domains, and misses the harmonic forces by 1.6%. Heat that the spins carry is left out, and so is their scattering of phonons. That scattering would lower the lattice's part, above all where the spins are disordered. In our test at 300 K, MnF₂, MnO and MnTe, and NiO and Fe₂O₃ with a U, came out at 0.7 to 1.4 times their measured conductivities, but Cr₂O₃ at 3.4 times.", "Its harmonic spectrum, by frozen waves, leaves it unsettled whether any mode is imaginary. The lowest came out at 15i cm⁻¹ at Γ."]}, "run_times": {"this_property": ["Drawing of randomly displaced supercells: 2 s on 4 vCPUs (Intel Xeon).", "r²SCAN+U single point, 50 runs (spin-polarised): from 47 s (72 atoms, 3 k-points) to 14 min (120 atoms, 2×2×2 k-mesh) on 16 vCPUs (AMD EPYC), summing to 3.0 h.", "PBEsol+U single point, 4 runs (24 atoms, spin-polarised): from 12 s (16 k-points, light settings) to 25 s (24 k-points) on 4 vCPUs (AMD EPYC), summing to 73 s.", "PBEsol+U single point (24 atoms, 96 k-points, spin-polarised): 17 s on 16 vCPUs (AMD EPYC).", "PBEsol+U search for the lowest filling of the orbitals, 2 runs (24 atoms, 9 k-points, spin-polarised, light settings): 12 s to 4.5 min each on 4 vCPUs (AMD EPYC).", "PBEsol+U relaxation (24 atoms, 24 k-points, spin-polarised, 6 steps): 15 s on 16 vCPUs (AMD EPYC).", "PBEsol+U single point with band energies, 3 runs (24 atoms, 96 k-points, spin-polarised): from 17 s (bands at 15 k-points) to 42 s (bands at 75 k-points) on 16 vCPUs (AMD EPYC), summing to 86 s.", "PBEsol+U DFPT permittivity and Born charges with their ground state (24 atoms, 48 k-points, further k-points of its own for the field's response, spin-polarised): 2.8 min on 16 vCPUs (AMD EPYC).", "phono3py, harmonic phonons, after a fit of force constants to given forces (12 atoms, 847 q-points): 30 s on 16 vCPUs (AMD EPYC).", "phono3py, phonon Boltzmann transport by relaxation times with three-phonon scattering, after a fit of force constants to given forces (12 atoms, 847 q-points): 1.9 min on 16 vCPUs (AMD EPYC).", "Together these used 50 vCPU-hours."]}}